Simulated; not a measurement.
{"series": "Permittivity and gap: rock-salt MgO with n times 1 Li for Mg and 1 F for O, in the lowest arrangement found, stress-free", "what_changes": "the share", "about": "These values are gathered from the members' own records, and the series may have further members that aren't given here. A pair of members is compared in the methods that have both. The methods disagree on it if two put it in opposite orders, each by more than any stated margin, and it's otherwise too close to tell if one is within that margin. Signs are counted likewise. A percentage is null where the mean size is within the margin. Agreement between methods doesn't show that they're right.", "quantities": [{"quantity": "1000 over the mean static permittivity", "methods_and_checks": [{"for": ["n = 0"], "about": "DFT in VASP at 0 K, in small ordered cells, from structures that the learned potential PET-MAD proposed. Each functional has its own relaxations. Of the checks against measurements that bear on such cells, r²SCAN+rVV10 passed 2 and missed none, as the members' records say. Measured films of about Mg₁₃Be₃O₁₆ have a permittivity of 18 (Lee and others), nearly twice MgO's, which this method misses: r²SCAN+rVV10 gives about 9.6, against MgO's 9.5."}, {"for": ["n = 1 in 16 formula units, Mg₁₅LiO₁₅F", "n = 2 in 16 formula units, Mg₁₄Li₂O₁₄F₂"], "about": "DFT in VASP at 0 K, in small ordered cells, from structures that the learned potential PET-MAD proposed. Each functional has its own relaxations. Of the checks against measurements that bear on such cells, r²SCAN+rVV10 passed 2 and missed 1, as the members' records say. It missed the check of changes with doping and alloying. A doped cell is one arrangement in one shape of cell, either of which can decide the sign of a change. Measured films of about Mg₁₃Be₃O₁₆ have a permittivity of 18 (Lee and others), nearly twice MgO's, which this method misses: r²SCAN+rVV10 gives about 9.6, against MgO's 9.5."}], "members": [{"member": "n = 0", "r²SCAN+rVV10": 105.7, "PBEsol": 99.1, "LDA": 106.3}, {"member": "n = 1 in 16 formula units, Mg₁₅LiO₁₅F", "r²SCAN+rVV10": 104.6, "PBEsol": 97.2, "LDA": 104.5}, {"member": "n = 2 in 16 formula units, Mg₁₄Li₂O₁₄F₂", "r²SCAN+rVV10": 107.2, "PBEsol": 99.5, "LDA": 107.3}], "agreement": {"margin": 0.8, "all methods": {"on_each_member's_sign": {"agree": 3, "disagree": 0}, "on_each_pair's_order": {"agree": 2, "disagree": 0, "too_close_to_tell": 1}}, "PBEsol against r²SCAN+rVV10": {"on_each_member's_sign": {"agree": 3, "disagree": 0}, "on_each_pair's_order": {"agree": 2, "disagree": 0, "too_close_to_tell": 1}, "mean_difference": -7.23, "mean_absolute_difference_as_percent_of_the_mean_size": 6.8, "mean_absolute_difference_in_changes_between_members_as_percent_of_their_mean_size": 42.3}, "LDA against r²SCAN+rVV10": {"on_each_member's_sign": {"agree": 3, "disagree": 0}, "on_each_pair's_order": {"agree": 3, "disagree": 0}, "mean_difference": 0.2, "mean_absolute_difference_as_percent_of_the_mean_size": 0.3, "mean_absolute_difference_in_changes_between_members_as_percent_of_their_mean_size": 26.9}}}, {"quantity": "the permittivity between fields of ±1 MV/cm along the most polarisable axis", "methods_and_checks": [{"for": ["n = 0"], "about": "DFT in VASP at 0 K, in small ordered cells, from structures that the learned potential PET-MAD proposed. Each functional has its own relaxations. For such cells it has no check against measurements."}, {"for": ["n = 1 in 16 formula units, Mg₁₅LiO₁₅F", "n = 2 in 16 formula units, Mg₁₄Li₂O₁₄F₂"], "about": "DFT in VASP at 0 K, in small ordered cells, from structures that the learned potential PET-MAD proposed. Each functional has its own relaxations. For such cells it has no check against measurements. A doped cell is one arrangement in one shape of cell, either of which can decide the sign of a change."}], "members": [{"member": "n = 0", "r²SCAN+rVV10": 9.47, "PBEsol": 10.1, "LDA": 9.4}, {"member": "n = 1 in 16 formula units, Mg₁₅LiO₁₅F", "r²SCAN+rVV10": 9.74, "PBEsol": 10.5, "LDA": 9.76}, {"member": "n = 2 in 16 formula units, Mg₁₄Li₂O₁₄F₂", "r²SCAN+rVV10": 9.52, "PBEsol": 10.4, "LDA": 9.55}], "agreement": {"margin": 0.3, "all methods": {"on_each_member's_sign": {"agree": 3, "disagree": 0}, "on_each_pair's_order": {"agree": 0, "disagree": 0, "too_close_to_tell": 3}}, "PBEsol against r²SCAN+rVV10": {"on_each_member's_sign": {"agree": 3, "disagree": 0}, "on_each_pair's_order": {"agree": 0, "disagree": 0, "too_close_to_tell": 3}, "mean_difference": 0.757, "mean_absolute_difference_as_percent_of_the_mean_size": 7.9, "mean_absolute_difference_in_changes_between_members_as_percent_of_their_mean_size": null}, "LDA against r²SCAN+rVV10": {"on_each_member's_sign": {"agree": 3, "disagree": 0}, "on_each_pair's_order": {"agree": 0, "disagree": 0, "too_close_to_tell": 3}, "mean_difference": -0.00667, "mean_absolute_difference_as_percent_of_the_mean_size": 0.4, "mean_absolute_difference_in_changes_between_members_as_percent_of_their_mean_size": null}}}, {"quantity": "the gap, in eV", "methods_and_checks": [{"for": ["n = 0"], "about": "DFT in VASP at 0 K, in small ordered cells, from structures that the learned potential PET-MAD proposed. Each functional has its own relaxations, but for the hybrids and any G₀W₀, which are on the r²SCAN+rVV10 structures. Of the checks against measurements that bear on such cells, HSE06 passed 1 and missed none, as the members' records say."}, {"for": ["n = 1 in 16 formula units, Mg₁₅LiO₁₅F", "n = 2 in 16 formula units, Mg₁₄Li₂O₁₄F₂"], "about": "DFT in VASP at 0 K, in small ordered cells, from structures that the learned potential PET-MAD proposed. Each functional has its own relaxations, but for the hybrids and any G₀W₀, which are on the r²SCAN+rVV10 structures. Of the checks against measurements that bear on such cells, HSE06 passed 1 and missed none, as the members' records say. A doped cell is one arrangement in one shape of cell, either of which can decide the sign of a change."}], "members": [{"member": "n = 0", "r²SCAN+rVV10": 5.75, "PBEsol": 4.65, "LDA": 5.04, "HSE06": 6.66, "dielectric-dependent hybrid": 8.11, "G₀W₀": 7.8}, {"member": "n = 1 in 16 formula units, Mg₁₅LiO₁₅F", "r²SCAN+rVV10": 5.61, "PBEsol": 4.53, "LDA": 4.9, "HSE06": 6.55, "dielectric-dependent hybrid": 8.04}, {"member": "n = 2 in 16 formula units, Mg₁₄Li₂O₁₄F₂", "r²SCAN+rVV10": 5.62, "PBEsol": 4.56, "LDA": 4.92, "HSE06": 6.58, "dielectric-dependent hybrid": 8.16}], "agreement": {"margin": 0.02, "all methods": {"on_each_member's_sign": {"agree": 3, "disagree": 0}, "on_each_pair's_order": {"agree": 1, "disagree": 1, "too_close_to_tell": 1}}, "PBEsol against r²SCAN+rVV10": {"on_each_member's_sign": {"agree": 3, "disagree": 0}, "on_each_pair's_order": {"agree": 2, "disagree": 0, "too_close_to_tell": 1}, "mean_difference": -1.08, "mean_absolute_difference_as_percent_of_the_mean_size": 19.1, "mean_absolute_difference_in_changes_between_members_as_percent_of_their_mean_size": 28.6}, "LDA against r²SCAN+rVV10": {"on_each_member's_sign": {"agree": 3, "disagree": 0}, "on_each_pair's_order": {"agree": 2, "disagree": 0, "too_close_to_tell": 1}, "mean_difference": -0.707, "mean_absolute_difference_as_percent_of_the_mean_size": 12.5, "mean_absolute_difference_in_changes_between_members_as_percent_of_their_mean_size": 7.1}, "HSE06 against r²SCAN+rVV10": {"on_each_member's_sign": {"agree": 3, "disagree": 0}, "on_each_pair's_order": {"agree": 2, "disagree": 0, "too_close_to_tell": 1}, "mean_difference": 0.937, "mean_absolute_difference_as_percent_of_the_mean_size": 16.5, "mean_absolute_difference_in_changes_between_members_as_percent_of_their_mean_size": 35.7}, "dielectric-dependent hybrid against r²SCAN+rVV10": {"on_each_member's_sign": {"agree": 3, "disagree": 0}, "on_each_pair's_order": {"agree": 1, "disagree": 1, "too_close_to_tell": 1}, "mean_difference": 2.44, "mean_absolute_difference_as_percent_of_the_mean_size": 43.2, "mean_absolute_difference_in_changes_between_members_as_percent_of_their_mean_size": 128.6}}}]}